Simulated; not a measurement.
{"formula": "InAs", "space_group": "F-43m", "property": "relaxed structure and ground state", "method": {"name": "vdW-DF2", "program": "VASP 6.6.1", "in_general": "The crystal is relaxed with density functional theory in VASP, a plane-wave PAW code, using vdW-DF2, a nonlocal van der Waals functional, with spin. DFT starts from a learned potential's guess (PET-MAD or PET-OMat) where that lies near the starting structure, and from the starting structure too where the guess goes far. A few collinear magnetic orders are tried wherever a moment survives, and the relaxation keeps the starting symmetry unless such an order lowers it. All this is at 0 K, for perfectly ordered crystals, without zero-point energy, spin–orbit coupling or a Hubbard U. VASP gives the energies, forces and stresses, and our own optimiser moves the atoms and the cell, with the stress corrected for the finite cutoff."}, "values": {"volume_Å3_per_atom": 32.38, "density_g_per_cm3": 4.87, "formation_energy_eV_per_atom": -0.237, "band_gap_eV": 0.0, "magnetic_order": "none"}, "structure": {"cell": {"a": 6.375}, "sites": [["In", "4a", 0, 0, 0], ["As", "4c", 0.25, 0.25, 0.25]], "relaxed_in": "vdW-DF2", "starting_structure": "a measured one from the Crystallography Open Database", "before_relaxation": {"space_group": "F-43m", "cell": {"a": 6.048}, "sites": [["In", "4a", 0, 0, 0], ["As", "4c", 0.25, 0.25, 0.25]]}}, "measured": ["Measured at an unlisted temperature: a = 6.048 Å (Iandelli, Gazzetta Chimica Italiana 71, 58, 1941; COD 1537448). Cells that old were often given in kX units, and so may be 0.2% too short. The relaxed volume is 17.1% larger."], "notes_on_the_results": {"notes": ["Relaxed InAs: space group F-43m, 2 atoms in the primitive cell, 32.38 Å³ per atom, 4.87 g/cm³", "Neighbours: In has 4 As at 2.76 Å [InAs₄ tetrahedron]. As has 4 In at 2.76 Å.", "Formation energy: −0.237 eV per atom, from tetragonal In (space group I4/mmm) and grey As (space group R-3m).", "Magnetism: no moments survive from a start with parallel spins.", "Band gap (vdW-DF2): none, or under 0.05 eV, as the valence and conduction bands touch or nearly do. The density of states at the Fermi level, averaged over about 0.1 eV, is under 0.02 per eV per atom."]}, "run_times": {"this_calculation": ["The learned potential PET-MAD, first guess at the structure, which DFT may not use (2 atoms): 10 s on 4 vCPUs (AMD EPYC).", "VASP, vdW-DF2 single point (2 atoms, 4×4×4 k-mesh, spin-polarised, light settings): 16 s on 16 vCPUs (AMD EPYC).", "The learned potential PET-OMat, finite-difference Hessian to precondition DFT's relaxation, 2 runs (2 atoms): 8 to 9 s each on 4 vCPUs (AMD EPYC).", "VASP, vdW-DF2 relaxation, 2 runs (2 atoms, 3 steps): 66 s (9×9×9 k-mesh) and 3.7 min (12×12×12 k-mesh) on 16 vCPUs (AMD EPYC).", "VASP, vdW-DF2 single point with band energies (2 atoms, 9×9×9 k-mesh, bands at 256 k-points): 36 s on 16 vCPUs (AMD EPYC).", "Together these used 93 vCPU-minutes."]}}